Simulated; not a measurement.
{"step": "MoCp2* → Mo(Cp)* + (Cp)*", "abbreviations": {"Cp": "cyclopentadienyl, C5H5"}, "face": "Mo(321)", "about": "Part of a network of reactions for the thermal atomic layer deposition of Mo on itself. The slab was cut from the crystal at rev-vdW-DF2's lattice (a = 3.149 Å), and is 8.2 Å thick, with its lowest 45% of atoms held. It has narrow (110) terraces, between close-packed steps. In rev-vdW-DF2's tests of this slab with Cl, CO and an adatom, a finer k-mesh than the energies' moved an energy of adsorption by up to 0.02 eV (0.9%), a wider cell (where the site was the same) by 0.010 eV (0.5%), and more held layers by 0.007 eV (0.4%), where the percentages are of those energies' mean size.", "method": "Plane-wave PAW DFT in our DFT code. rev-vdW-DF2 made the structures and vibrations, from starts that learned potentials proposed, and r²SCAN+rVV10, optB88-vdW and RPBE are single points on those structures. optB88-vdW is close kin to rev-vdW-DF2, so their agreement shows little, and RPBE has no dispersion, so it binds large fragments too weakly. A star marks what is adsorbed. Each fragment is alone in its cell on a clean face, where a film that grows is crowded and rough. Energies are electronic, with no zero-point energy unless they say so. The slab is Mo99, with its lowest 45 atoms held, in a cell of 1.67 nm² by 25 Å, with a dipole correction. Its k-mesh is 2×2 shifted for structures and 2×2 shifted for energies, which are extrapolated from a Gaussian smearing of 0.2 eV. Each energy had a search for lower electronic states. rev-vdW-DF2's also tested for a magnet, and the other methods have spin only where it found one. Wavenumbers are with the slab held still, so by the reduced mass the stretch of a bond to one of its atoms is too low, by up to about half where that atom is much the lighter. Reactants and products are each at their lowest found, and apart, from runs that aren't among those timed here. Atoms count as bonded within 1.22 times the sum of their covalent radii plus 0.1 Å, and hollows of different stacking aren't told apart.", "search": "The learned potential PET-MAD began 32 scans, and refined the lowest, which it also tried at 24 other places. Another learned potential climbed from 32 copies of the lowest tops. DFT tried 3 of the lowest paths, and a lower one may exist. Moves between sites and conformers are taken to be faster than the step. One calculator jumped between all these structures, which is the likely cause of any warning on its trajectory's energy.", "known_errors": ["Against 15 barriers of small molecules on Ru, Rh, Ir and NiAl, derived from measurements (three are those of functionals that match molecular beams, one of them RPBE), the mean absolute error was 0.41 eV (46% of the mean size) in rev-vdW-DF2, 0.50 (55%) in r²SCAN+rVV10, 0.35 (39%) in optB88-vdW and 0.16 (18%) in RPBE. On average rev-vdW-DF2 put the 7 from the gas 0.56 eV (77%) too low, the 5 splittings on the surface 0.29 eV (31%) too low and the 3 recombinations 0.28 eV (22%) too high. In rev-vdW-DF2, 29 differences between them of over 0.2 eV (0.87 on average) were 58% off, and 86% had the right sign. So rev-vdW-DF2 missed our pass mark (0.2 eV and 25%, with differences under 50% off and 85% right in sign). RPBE met it. Trends between faces are barely tested. No measured case had a halogen, a precursor or a large ligand, or was on Mo or a silicide.", "In all 26 whole reactions that were checked against tabulated enthalpies (of metal halides, carbonyls and RuO₄), all four methods put the way from the gaseous precursor to the film too far uphill, by a mean 1.6 to 1.9 eV a molecule (47% to 57% of the mean size). Their spread doesn't show this error, and how it's shared among the steps is unknown.", "A random 162 steps were searched again on PET-MAD alone, about three times as hard and from another seed. In rev-vdW-DF2 its top was over 0.1 eV lower (about 14% of a typical barrier) in 24, and that much higher in 11. Only 10 of the lower ones were converged saddles that lead to the products, and those were at most 0.5 eV lower.", "As a test of the program alone, VASP made r²SCAN+rVV10 single points on the same structures for 1099 steps of smaller fragments without spin. Its barriers differed from our DFT code's by a mean 0.004 eV (0.6% of their mean size), and by at most 0.03."], "outcome": "The top is a saddle that was converged on DFT's forces, with a negative curvature along its mode. DFT relaxations from its two sides gave the structures before and after it. Those could stop at 0.05 eV/Å, so either may be a shelf and no true minimum.", "top_above_the_reactants_eV": {"rev-vdW-DF2": 0.27, "r²SCAN+rVV10": 0.29, "optB88-vdW": 0.29, "RPBE": 0.31, "range": "0.04 eV, 14% of their mean size (0.02 eV without RPBE)"}, "reaction_energy_eV": {"rev-vdW-DF2": -0.48, "r²SCAN+rVV10": -0.46, "optB88-vdW": -0.51, "RPBE": -0.66, "range": "0.20 eV, 38% of their mean size (0.05 eV without RPBE)", "signs": "agree"}, "rates": {"about": "By transition-state theory, at kT/h over the highest in free energy of the top and the two sides, with no tunnelling, diffusion or count of equivalent paths. Where two fragments meet, a constant is per site, and is to be multiplied by both coverages. The adsorbate's atoms vibrate harmonically on a rigid slab, with imaginary modes and those under 50 cm⁻¹ raised to that, which understates the entropy of what is loosely bound.", "°C": [200, 300, 400], "forward": {"rev-vdW-DF2_zero_point_change_to_the_top_eV": -0.07, "rev-vdW-DF2_prefactor_over_the_top_at_300_°C_per_s": "5.3e+12", "log10_rate_constant_per_s": {"rev-vdW-DF2": [10.6, 11.0, 11.3], "r²SCAN+rVV10": [10.4, 10.8, 11.2], "optB88-vdW": [10.3, 10.8, 11.1], "RPBE": [10.2, 10.7, 11.0], "range": [0.4, 0.3, 0.3], "range_without_RPBE": [0.3, 0.2, 0.2]}}, "backward": {"rev-vdW-DF2_zero_point_change_to_the_top_eV": -0.08, "rev-vdW-DF2_prefactor_over_the_top_at_300_°C_per_s": "2.4e+12", "log10_rate_constant_per_s": {"rev-vdW-DF2": [5.1, 6.4, 7.3], "r²SCAN+rVV10": [5.2, 6.5, 7.4], "optB88-vdW": [4.6, 6.0, 7.0], "RPBE": [2.8, 4.5, 5.8], "range": [2.4, 2.0, 1.6], "range_without_RPBE": [0.6, 0.5, 0.4]}}}, "in_rev-vdW-DF2": {"apart": {"MoCp2*": "Mo to 6 Mo; C to 2 Mo (×2); C to 1 Mo (×5); C to 3 Mo (×2); H to 1 Mo (×2)", "Mo(Cp)*": "Mo to 6 Mo; C to 1 Mo (×2); C to 3 Mo (×2); H to 1 Mo (×2)", "(Cp)*": "C to 1 Mo (×4); C to 2 Mo"}, "along_the_path": {"before": {"eV_against_the_top_on_the_structures_mesh": -0.27, "parting_Mo1–C6_Å": 2.64, "bonded": "Mo to 6 Mo; C to 2 Mo (×2); C to 1 Mo (×5); C to 3 Mo (×2); H to 1 Mo (×2)"}, "top": {"eV_against_the_top_on_the_structures_mesh": 0.0, "parting_Mo1–C6_Å": 3.16, "bonded": "Mo to 6 Mo; C to 2 Mo (×3); C to 1 Mo (×4); C to 3 Mo (×2); H to 1 Mo (×2)"}, "after": {"eV_against_the_top_on_the_structures_mesh": -0.11, "parting_Mo1–C6_Å": 3.3, "bonded": "Mo to 6 Mo; C to 1 Mo (×4); C to 2 Mo (×2); C to 3 Mo (×3); H to 1 Mo (×2)"}}, "at_the_top": {"bonds_to_the_slab_Å": {"Mo1–Mo(s)": [2.45, 2.62, 2.69, 2.84, 2.99, 3.04], "C2–Mo(s)": [2.58, 2.64], "C4–Mo(s)": [2.39, 2.39], "C6–Mo(s)": [2.26], "C8–Mo(s)": [2.32], "C10–Mo(s)": [2.52, 2.56], "C14–Mo(s)": [2.3], "C16–Mo(s)": [2.34, 2.4, 2.48], "H17–Mo(s)": [2.09], "C18–Mo(s)": [2.34, 2.39, 2.46], "H19–Mo(s)": [2.09], "C20–Mo(s)": [2.25]}, "own_bonds_Å": {"C2–C4": 1.48, "C4–C6": 1.46, "C6–C8": 1.43, "C2–C10": 1.46, "C8–C10": 1.46, "Mo1–C12": 2.19, "Mo1–C14": 2.44, "C12–C14": 1.46, "C14–C16": 1.52, "C16–H17": 1.14, "C16–C18": 1.54, "C18–H19": 1.14, "C12–C20": 1.46, "C18–C20": 1.5}, "bader_charge_e": -1.88, "bader_charges_e": {"Mo1": 0.35, "C2": -0.23, "C4": -0.29, "C6": -0.17, "C8": -0.15, "C10": -0.24, "C12": -0.22, "C14": -0.27, "C16": -0.4, "C18": -0.38, "C20": -0.23}, "work_function_eV": {"clean": 4.46, "with_it": 3.82}, "d_band_centre_of_the_bonded_atoms_when_clean_eV": -0.19, "largest_move_of_a_slab_atom_Å": 0.24, "wavenumbers_cm-1": "41i 66 116 133 141 151 188 192 231 253 276 279 294 311 371 475 516 522 525 651 655 674 686 690 696 722 749 772 814 831 838 846 851 895 914 927 976 986 991 998 1014 1028 1049 1096 1141 1203 1216 1217 1261 1269 1275 1310 1350 2480 2492 2980 2987 3003 3037 3041 3057 3100 3119", "structure_Å": "Mo1 0.00 0.00 0.76; C2 4.31 -2.29 1.69; H3 5.34 -2.49 1.96; C4 3.58 -1.05 2.05; H5 4.09 -0.16 2.45; C6 2.23 -1.41 2.49; H7 1.60 -0.78 3.11; C8 2.05 -2.80 2.21; H9 1.24 -3.43 2.56; C10 3.29 -3.34 1.67; H11 3.54 -4.41 1.74; C12 -1.30 -0.69 2.37; H13 -1.08 -0.39 3.40; C14 -2.31 -0.01 1.56; H15 -2.81 0.85 2.01; C16 -3.13 -1.02 0.79; H17 -4.20 -1.05 1.18; C18 -2.44 -2.37 1.04; H19 -3.19 -3.10 1.50; C20 -1.28 -2.09 1.94; H21 -0.96 -2.87 2.64; Mo(s) -0.33 -0.81 -1.53; Mo(s) 2.04 0.61 -1.41; Mo(s) -0.02 2.19 -0.68; Mo(s) -2.36 0.78 -0.60; Mo(s) 2.12 -1.59 0.24; Mo(s) -0.32 -2.90 0.07; Mo(s) 4.15 -3.24 -0.70; Mo(s) 4.56 -0.26 0.03; Mo(s) -2.76 -2.15 -1.39; Mo(s) -4.85 -0.49 -0.72; Mo(s) -2.66 -4.47 0.01"}}, "notes": ["Whatever has over nine atoms other than H is in a wider cell than the rest. Each energy is taken against its own cell's clean slab."], "doubts": ["Some of these results are doubtful; see the notes after them."], "notes_on_the_results": {"doubts": ["MoCp2* has a ring that lies on the slab, and holds its Mo by only one carbon, so it's well on the way to splitting."]}, "run_times": ["a search for a fragment's poses with the learned potential PET-MAD (120 atoms): 1,013 s on 16 vCPUs (AMD EPYC).", "a search for a step's saddles with the learned potential PET-MAD (120 atoms): 1,693 s on 16 vCPUs (Intel Xeon).", "rev-vdW-DF2 search for a saddle and its ends in our DFT code, with the learned potential PET-MAD choosing the steps, 2 runs (120 atoms): 1,352 to 1,923 s each on 16 vCPUs (AMD EPYC).", "rev-vdW-DF2 relaxation of a slab in our DFT code (99 atoms): 82 s on 16 vCPUs (AMD EPYC).", "rev-vdW-DF2 single point on a slab in our DFT code, with a search for lower electronic states, 3 runs (99 to 120 atoms): 57 to 1,535 s each on 16 vCPUs (AMD EPYC, Intel Xeon).", "r²SCAN+rVV10 single point on a slab in our DFT code, with a search for lower electronic states, 2 runs (99 to 120 atoms): 197 to 356 s each on 16 vCPUs (AMD EPYC).", "optB88-vdW single point on a slab in our DFT code, with a search for lower electronic states, 2 runs (99 to 120 atoms): 90 to 127 s each on 16 vCPUs (AMD EPYC, Intel Xeon).", "RPBE single point on a slab in our DFT code, with a search for lower electronic states, 2 runs (99 to 120 atoms): 51 to 69 s each on 16 vCPUs (AMD EPYC).", "searches for saddles and their ends with a learned potential, and not DFT (120 atoms): 48 s on one shared H100.", "rev-vdW-DF2 force constants of an adsorbate by finite differences in our DFT code, 4 runs (120 atoms): 1,165 to 1,455 s each on 16 vCPUs (AMD EPYC, Intel Xeon)."]}